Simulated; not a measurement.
{"formula": "PbSbSe2F", "space_group": "P4/nmm", "property": "refractive index and optical absorption", "method": {"name": "r²SCAN+rVV10 by independent particles, moved to HSE06's gap, without excitons, local fields, phonons or spin–orbit coupling", "program": "dft", "known_error": "In our test on PbTe, whose gap spin–orbit coupling nearly closes, this method falsely made it a solar cell of 28% efficiency."}, "notes": ["Local fields would lower the index and the absorption most for light polarised perpendicular to its layers. In our tests on four layered semiconductors, that index less the one within the layers was 0.2 to 0.6 too high, so a large birefringence may be half the real one, and a small one many times too small or of the wrong sign. If p, d or f levels of Pb and Sb form a band edge, spin–orbit coupling mixes them, which can shrink the spread between polarisations.", "The onsets share the error of HSE06's gap. In our tests on ten halides of Tl or Pb, HSE06 without spin–orbit coupling missed the measured gap by 0.3 eV on average, either way.", "In our tests on five halides of Tl or Pb, HSE06's gap with the coupling was 0.4 to 1.0 eV narrower than the measured one.", "Coordinates of k are in the reciprocal axes of the conventional cell.", "The remaining notes are on the crystal's structure and ground state.", "The ground state's two gaps alone don't show whether spin–orbit coupling has inverted the bands.", "Without spin–orbit coupling, the gap in r²SCAN+rVV10 of a compound of Pb, Bi or Po can be far wider than the real one, as it is in PbTe and Bi₂Te₃.", "With spin–orbit coupling a gap in r²SCAN+rVV10 is usually too narrow, unless the bands are inverted, so it needn't be nearer the real one than the gap without."], "caution": "Some of these results are doubtful; see the notes after them.", "structure": {"origin_choice": 2, "cell": {"a": 4.083, "c": 14.238}, "sites": [["Pb", "2c", 0.25, 0.25, 0.1066], ["Sb", "2c", 0.25, 0.25, 0.6307], ["Se", "2c", 0.25, 0.25, 0.3891], ["Se", "2c", 0.25, 0.25, 0.8086], ["F", "2a", 0.75, 0.25, 0]], "relaxed_in": "r²SCAN+rVV10", "starting_structure": "a calculated one from the Alexandria database"}, "values": {"refractive_index_at_long_wavelengths": 5.4, "electronic_permittivity": 31.7, "refractive_index_at_589_nm": 2.59, "refractive_index_at_589_nm_by_polarisation": {"across c": 2.3, "along c": 3.17}, "birefringence_at_long_wavelengths": 3.433, "birefringence_at_589_nm": 0.869, "abbe_number": null, "onset_of_direct_absorption_at_1_per_μm_eV": 0.38, "onset_above_band_gap_eV": 0.0, "onset_of_direct_absorption_at_10_per_μm_eV": 0.62, "direct_absorption_at_589_nm_per_μm": 61, "efficiency_of_an_ideal_solar_cell_0.5_μm_thick_by_direct_absorption_percent": 8.6}, "ground_state": {"method": "r²SCAN+rVV10", "program": "dft", "energy_above_hull_meV_per_atom": 6, "magnetic_order": "none"}, "notes_on_the_results": {"notes": ["Spin–orbit coupling takes much of HSE06's gap, so this spectrum, which lacks it, may be far from the real one.", "Every transition is moved up by 0.12 eV, which makes the least direct gap 0.38 eV, as in HSE06. That is also its band gap.", "The transition across r²SCAN+rVV10's least direct gap, at a point near k = (0.48, 0, 0.5), is allowed: its Kane energy 2|p|²/m is 2.29 eV, as a mean over polarisations (3.4 across c and 0.00 along c).", "Some polarisation reaches 1 per μm at 0.38 eV, and at 1.32 eV all of them do, a spread of 0.94 eV. By axis, it is first reached at 0.38 eV across c and 1.32 eV along c.", "Up to 7 eV, the mean ε₂, smoothed by 0.1 eV, has peaks of 46 at 1.4 eV, 10 at 2.8 eV and 11 at 4.5 eV.", "Light of 589 nm lies above the direct gap, so the index there is the real part of a complex one, which we haven't tested and which can change fast with the wavelength. The mean index doesn't rise from 656 nm to 486, where it is 3.20 and 2.54, so it has no Abbe number.", "The mean indices, the absorption, its onsets and the efficiency are from n and k averaged over the three principal polarisations, whose permittivities are the eigenvalues of the complex tensor. The electronic permittivity is the mean of those eigenvalues in the static limit, and so needn't be the mean index squared. At 589 nm the three polarisations have indices of 2.30, 2.30 and 3.17, and coefficients 4πk/λ of 83, 83 and 17 per μm. Where the polarisations differ much, a real film or powder can be far from their mean, depending on its grains' size and orientation. Strong transitions at lower photon energies push at least one polarisation's ε₁ near or below zero there. Local fields and those transitions' lifetimes would move and weaken that resonance, so the values at this wavelength are only rough.", "Sunlight (AM1.5G) offers 67.2 mA/cm² above the band gap of 0.38 eV, of which a film 500 nm thick on a mirror, with no reflection at its front, absorbs 67.1. With only the radiative loss of a perfect absorber with that gap, a film's efficiency would be 8.6%.", "Spin–orbit coupling, which is left out, narrows the least direct gap by 0.17 eV, and may move the onsets by as much. A solar cell's efficiency could be far from this one.", "Spin–orbit coupling may invert these bands, which would make this spectrum's edge false."]}, "run_times": {"this_property": ["HSE06 single point with band energies, 4 runs (10 atoms, 98 k-points): from 18 s to 43 s (both of those: bands at 12 k-points) on 16 vCPUs, summing to 2.2 min.", "r²SCAN+rVV10 single point with independent-particle optics (10 atoms, 144 k-points, 113 bands, k·p interpolation between the k-points): 87 s on 4 vCPUs (Intel Xeon).", "r²SCAN+rVV10 single point with independent-particle optics (10 atoms, 144 k-points, 1 k-point for the optics, 13 empty bands): 40 s on 4 vCPUs (Intel Xeon).", "Together these used 43 vCPU-minutes."]}}